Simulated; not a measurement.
{"formula": "AgHg2F6", "space_group": "P4_2/mnm", "property": "relaxed structure and formation energy", "method": {"name": "r²SCAN", "program": "our DFT code", "known_error": "On oxides and halides in our tests, it missed measured formation enthalpies by 0.07 eV per atom and volumes by 1% on average. Its competing phases and elements may have used any of our builds. Put on one zero, their energies agreed within 0.13 meV per atom in nine of ten, but about one magnetic run in fifty ended in another state."}, "notes": ["A learned potential took the relaxation's first steps, and DFT finished it. No distortion of lower symmetry was looked for, except any that an order of spins or orbitals brings, so the crystal may be unstable against one.", "The values with spin–orbit coupling rest on a further run, with no atom moved and the spins started along c. All the others leave it out. In our tests on six compounds, our DFT code and VASP differed by 0.01 eV per atom on average in the coupling's effect on the formation energy.", "The hull is built from a list of measured and predicted phases of these elements, in the same method. Most of those were relaxed by a learned potential and then loosely by DFT, which in a few left the potential's cell as it was.", "In our tests the cohesive energies of 22 transition metals missed by 0.4 eV per atom on average, and a compound carries its elements' errors in proportion.", "A label such as F1 counts that element's sites, in the structure's order.", "The formation energy is relative to fcc Ag, solid Hg and F₂ molecules.", "Our list of phases has no other structure of this formula, so none was compared.", "Its gap is called direct or indirect in the zone of the magnetic cell, which is twice as large as the crystal's primitive cell and folds its bands.", "r²SCAN can choose the wrong magnetic order, or give one to a crystal that really has none."], "caution": "Some of these results are doubtful; see the notes after them.", "structure": {"cell": {"a": 4.974, "c": 11.551}, "sites": [["Ag", "2a", 0, 0, 0], ["Hg", "4e", 0, 0, 0.3343], ["F", "4f", 0.2911, 0.2911, 0], ["F", "8j", 0.3033, 0.3033, 0.3374]], "relaxed_in": "r²SCAN", "before_relaxation": {"source": "a calculated one from the Alexandria database", "space_group": "P4_2/mnm", "cell": {"a": 5.108, "c": 11.619}, "sites": [["Ag", "2a", 0, 0, 0], ["Hg", "4e", 0, 0, 0.3342], ["F", "4f", 0.2893, 0.2893, 0], ["F", "8j", 0.3011, 0.3011, 0.3362]]}}, "values": {"formation_energy_eV_per_atom": -1.467, "energy_above_hull_meV_per_atom": 56, "cohesive_energy_eV_per_atom": 2.47, "band_gap_eV": 0.85, "gap_is_direct": false, "least_direct_gap_eV": 0.89, "density_g_per_cm3": 7.24, "volume_Å3_per_atom": 15.88, "magnetic_order": "antiferromagnetic", "kind_of_order_is_decided_in_this_method": true, "net_moment_μB_per_formula_unit": 0.0, "formation_energy_with_spin_orbit_eV_per_atom": -1.456, "band_gap_with_spin_orbit_eV": 0.79, "dimensions_of_bonding": 3, "is_polar": false, "nearest_neighbours_Å": {"Ag–F": 2.05, "Hg–F": 2.13}, "neighbours": {"Ag": "6 F (2 at 2.05 and 4 at 2.33 Å, the nearest two 180° apart) [AgF₆ octahedron, uneven bonds, angles 73 to 107°]", "Hg": "6 F (2 at 2.13, 2 at 2.41 and 2 at 2.42 Å, the nearest two 178° apart)", "F1": "1 Ag at 2.05 Å and 2 Hg at 2.41 Å", "F2": "2 Hg at 2.13 and 2.42 Å and 1 Ag at 2.33 Å"}, "shortest_distances_of_other_pairs_Å": {"Hg–Hg": 3.83, "Ag–Hg": 3.86}, "lowest_mixture_of_other_formulas": [{"formula": "AgHgF4", "space_group": "I4/mcm", "share_of_atoms": 0.667, "formation_energy_eV_per_atom": -1.477, "structure_is_from": "Alexandria"}, {"formula": "HgF2", "space_group": "Fm-3m", "share_of_atoms": 0.333, "formation_energy_eV_per_atom": -1.614, "structure_is_from": "the Materials Project"}], "energy_above_that_mixture_meV_per_atom": 56}, "notes_on_the_results": {"notes": ["Through its 6 F, Ag shares edges with 2 Hg, and corners with 8 Hg. Through its 6 F, Hg shares edges with 1 Ag and 1 Hg, and corners with 4 Ag and 4 Hg (Hg–F–Hg 124°).", "The relaxed crystal is itself among the listed phases, one from Alexandria.", "Without a U, the gap in r²SCAN of a compound with moments on an open d shell can be several times too narrow."]}, "run_times": {"relaxation_and_ground_state": ["The learned potential PET-MAD, first guess at the structure, which DFT may not use (18 atoms): 13 s on 4 vCPUs (AMD EPYC).", "Our DFT code, r²SCAN single point, 6 runs (18 atoms): from 9 s (75 k-points, light settings) to 46 s (75 k-points, spin-polarised, light settings) on 4 vCPUs (Intel Xeon), summing to 3.3 min.", "Our DFT code, r²SCAN single point, 3 runs (36 atoms, 32 k-points, spin-polarised, light settings): 15 to 16 s each on 16 vCPUs (Intel Xeon), summing to 46 s.", "Our DFT code, r²SCAN relaxation, 3 runs (spin-polarised): from 12 s (18 atoms, 128 k-points, 2 steps) to 29 s (36 atoms, 64 k-points, 4 steps) on 16 vCPUs (Intel Xeon), summing to 59 s.", "Our DFT code, r²SCAN single point with band energies, 3 runs (36 atoms, spin-polarised): from 26 s (36 k-points, bands at 12 k-points) to 90 s (64 k-points, bands at 70 k-points) on 16 vCPUs (Intel Xeon), summing to 2.7 min.", "Our DFT code, r²SCAN+SOC single point with band energies (36 atoms, 36 k-points, bands at 12 k-points): 2.1 min on 16 vCPUs (Intel Xeon).", "Together these used 2.0 vCPU-hours."]}}